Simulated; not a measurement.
{"formula": "YAg2GaS4", "space_group": "P1", "property": "point defect", "of": {"defect": "Ga on Y's site", "site": ["Y", "1a", 0.8565, 0.0787, 0.4417]}, "method": {"name": "r²SCAN supercell at one k-point, searched from several starting structures in PBEsol, corrected for its size, and set against HSE06's band edges", "program": "VASP 6.6.1, with our DFT code for the band edges and the permittivity, and pydefect 0.10.1 for the correction"}, "notes": ["An electron that might trap itself beside it wasn't sought. Only the nearest neighbours are listed, so longer bonds may be left out.", "The remaining notes are on the crystal's structure and ground state.", "r²SCAN puts Cu's and Ag's filled d levels too high, so such a compound's gap is typically 0.6 to 1.1 eV too narrow, and can close."], "caution": "Some of these results are doubtful; see the notes after them.", "structure": {"cell": {"a": 7.535, "b": 7.786, "c": 7.801, "alpha": 103.25, "beta": 109.99, "gamma": 112.96}, "sites": [["Ag", "1a", 0, 0, 0], ["Ag", "1a", 0.2212, 0.9388, 0.4368], ["Ag", "1a", 0.4782, 0.1818, 0.1636], ["Ag", "1a", 0.7244, 0.4127, 0.9578], ["Y", "1a", 0.3793, 0.5927, 0.9736], ["Y", "1a", 0.8565, 0.0787, 0.4417], ["Ga", "1a", 0.4332, 0.5495, 0.5205], ["Ga", "1a", 0.9695, 0.5799, 0.5732], ["S", "1a", 0.2873, 0.372, 0.1832], ["S", "1a", 0.3479, 0.3088, 0.6533], ["S", "1a", 0.3521, 0.7784, 0.6914], ["S", "1a", 0.4241, 0.8868, 0.2559], ["S", "1a", 0.812, 0.7776, 0.6268], ["S", "1a", 0.8255, 0.7899, 0.1558], ["S", "1a", 0.8793, 0.3556, 0.2738], ["S", "1a", 0.929, 0.3911, 0.7578]], "relaxed_in": "r²SCAN", "starting_structure": "a calculated one from the Alexandria database"}, "values": {"host_band_gap_eV": 1.76, "stable_charges": [0], "transition_levels": [], "formation_energy_with_fermi_level_at_valence_band_top_eV": {"0": 0.53, "-1": 2.69, "-2": 4.71}, "formation_energy_with_fermi_level_in_mid_gap_eV": 0.53, "growth_for_these_energies": {"favours_the_defect": "most", "chemical_potentials_from_elements_at_0_K_eV": {"Ga": -1.56, "Y": -5.29}, "in_equilibrium_with": ["the phases into which the crystal would decompose, in its place", "solid AgGaS₂ from the Materials Project", "solid YAgS₂ (structure by analogy)"]}}, "ground_state": {"method": "r²SCAN", "program": "our DFT code", "energy_above_hull_meV_per_atom": 92, "magnetic_order": "none"}, "notes_on_the_results": {"notes": ["Charges from +2 to −2 were calculated, in a supercell of 64 atoms whose images lie 12.2 Å apart. There, at one mean-value k-point, away from Γ, VASP relaxed 17 defect structures with PBEsol, and then, with r²SCAN, the best at each charge that the defect held. A relaxation stops, often at its first step in the second functional, once it is predicted to gain under 4 meV more in the first or 8 meV in the second, and that gain is counted. One that runs out of steps may have up to 50 meV left. The size correction (after Kumagai and Oba) uses a static permittivity of 10.6 to 13.5 by axis. Of two sites it is on the one that is lowest at a charge of 0, by 0.22 eV in PBEsol. Its other charges were started only there, and on another site its levels may differ.", "Aligned by the mean electrostatic potential, HSE06's valence-band top lies 0.44 eV below r²SCAN's, and its conduction-band bottom 0.18 eV above r²SCAN's, whose gap is 1.14 eV with the supercell's settings. Unless it is said below, a deep level stays put while those edges move, so its depth changes by that edge's shift.", "The defect is neutral at every Fermi level, with no level in the gap. No negative state was found to be stable in the gap (though the crossing (0/−1) lies only 0.40 eV inside the conduction band).", "At a charge of 0, it has 4 S at 2.28 to 2.39 Å, where Y had 6 S at 2.63 to 2.99 Å (of which 2 S are now 3.68 to 3.83 Å away), and lies 0.8 Å off the site.", "At a charge of −2 it or the atoms near it can rearrange, but the best such structure that was found misses being stable by 0.66 eV where it comes nearest: it has 5 S at 2.54 to 3.03 Å and 1 Ag at 3.02 Å, where Y had 6 S at 2.63 to 2.99 Å (of which 1 S is now 3.38 Å away).", "These energies put the crystal 92 meV per atom above its competing phases of other formulas, so it is taken as level with them, which narrows the chemical potentials' range or fixes them.", "No growth is in equilibrium with so unstable a crystal. Its own atoms' chemical potentials are on average 0.09 eV higher than those that are used, and one element's may be many times that, which would shift the formation energies, but not the levels."], "on_the_method": {"known_error": "This sort of defect wasn't checked systematically, but donors' levels deeper than 0.1 eV were 0.4 eV from measured ones on average, and anion vacancies' 0.6 eV; formation energies were 0.5 eV off for Schottky and Frenkel pairs, nearly all in halides, and a like calculation of neutral oxygen vacancies was 0.8 eV off."}}, "run_times": {"this_property": ["Our DFT code, r²SCAN single point (16 atoms, 3×3×3 k-mesh): 25 s on 4 vCPUs (Intel Xeon).", "Our DFT code, HSE06 single point (16 atoms, 48 k-points): 3.5 min on 32 vCPUs (Intel Xeon).", "Our DFT code, r²SCAN single point with band energies (16 atoms, 4×4×4 k-mesh, bands at 4 k-points): 21 s on 16 vCPUs (Intel Xeon).", "Our DFT code, r²SCAN DFPT Γ-point phonons, permittivity and Born charges with their ground state (16 atoms, 4×4×4 k-mesh, further k-points of its own for the field's response): 5.7 min on 16 vCPUs (Intel Xeon).", "pydefect, finite-size charge corrections, 16 runs: 2 to 3 s each on 4 vCPUs, summing to 44 s.", "Its runs, timed or not, include those on the perfect crystal, and any on an element, but not those behind its hull of competing phases."]}}